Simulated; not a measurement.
{"formula": "FeSnWO6", "space_group": "C2/c", "property": "infrared spectrum", "method": {"name": "r²SCAN+U (U = 2.5 eV on Fe and 3 eV on W), from the harmonic vibrations at Γ and the Born charges, with those charges from Berry phases, and with the electronic permittivity in HSE06", "program": "dft", "known_error": "In our tests of r²SCAN on 200 measured infrared and Raman lines of 41 crystals, half of the frequencies were within 1.6% and nine in ten within 7%, soft ones worst, but no intensity was compared with a measurement; none of those tests was on a magnet."}, "notes": ["In our tests HSE06's electronic permittivity was 5% below the measured one in MnO, and 7 to 25% below PBEsol+U's in four oxides.", "By symmetry, the optical modes are 11Ag + 13Bg, seen in Raman spectra alone; and 13Au + 14Bu, seen in infrared spectra alone.", "Only a few kinds of bond are examined in naming a mode's motion, so it may also stretch others.", "The lines are at their harmonic, transverse frequencies. Stability away from Γ wasn't calculated. Intensities are areas, averaged over directions and for a mole of the formula as it's written. A relative one has the largest as 100, and is null where symmetry forbids the line. Brackets give the direction of the field that is absorbed. Only the main shares of the kinetic energy are given.", "The values leave out spin–orbit coupling.", "The remaining notes are on the crystal's structure and ground state.", "In our tests on oxides, the gap in r²SCAN with a U missed measured ones by 0.5 eV on average, and was about as often too wide as too narrow.", "r²SCAN+U can choose the wrong magnetic order, or give one to a crystal that really has none.", "With a U, an order of the d orbitals can distort a crystal far more than it really does."], "values": {"infrared_active_lines": 27, "strongest_line_cm-1": 572, "its_intensity_km_per_mol": 1899, "total_intensity_km_per_mol": 10684, "highest_polar_longitudinal_frequency_cm-1": 833, "lines": [{"frequency_cm-1": 115, "symmetry": "Bg", "relative_intensity": null, "raman_active": true, "kinetic_energy": "Fe 52%, W 43%"}, {"frequency_cm-1": 117, "symmetry": "Bu (⊥ b)", "relative_intensity": 4, "raman_active": false, "kinetic_energy": "Fe 66%, W 24%"}, {"frequency_cm-1": 120, "symmetry": "Ag", "relative_intensity": null, "raman_active": true, "kinetic_energy": "W 56%, Fe 26%, O 18%"}, {"frequency_cm-1": 131, "symmetry": "Bg", "relative_intensity": null, "raman_active": true, "kinetic_energy": "W 59%, Fe 22%, O 19%"}, {"frequency_cm-1": 146, "symmetry": "Bu (⊥ b)", "relative_intensity": 14, "raman_active": false, "kinetic_energy": "Sn 70%, O 18%"}, {"frequency_cm-1": 147, "symmetry": "Au (∥ b)", "relative_intensity": 9, "raman_active": false, "kinetic_energy": "Sn 69%, O 19%"}, {"frequency_cm-1": 165, "symmetry": "Bg", "relative_intensity": null, "raman_active": true, "kinetic_energy": "W 41%, Fe 39%, O 20%"}, {"frequency_cm-1": 181, "symmetry": "Bu (⊥ b)", "relative_intensity": 34, "raman_active": false, "kinetic_energy": "O 48%, Sn 45%"}, {"frequency_cm-1": 190, "symmetry": "Au (∥ b)", "relative_intensity": 2, "raman_active": false, "kinetic_energy": "Fe 50%, O 38%"}, {"frequency_cm-1": 209, "symmetry": "Ag", "relative_intensity": null, "raman_active": true, "kinetic_energy": "Fe 54%, W 24%, O 22%"}, {"frequency_cm-1": 211, "symmetry": "Au (∥ b)", "relative_intensity": 1, "raman_active": false, "kinetic_energy": "Sn 51%, O 25%, W 23%"}, {"frequency_cm-1": 217, "symmetry": "Bu (⊥ b)", "relative_intensity": 0, "raman_active": false, "kinetic_energy": "O 52%, Fe 35%"}, {"frequency_cm-1": 226, "symmetry": "Bg", "relative_intensity": null, "raman_active": true, "kinetic_energy": "O 48%, Fe 46%"}, {"frequency_cm-1": 227, "symmetry": "Bu (⊥ b)", "relative_intensity": 3, "raman_active": false, "kinetic_energy": "Sn 55%, W 28%, O 17%"}, {"frequency_cm-1": 229, "symmetry": "Au (∥ b)", "relative_intensity": 2, "raman_active": false, "kinetic_energy": "Sn 89%"}, {"frequency_cm-1": 261, "symmetry": "Bu (⊥ b)", "relative_intensity": 48, "raman_active": false, "kinetic_energy": "O 73%, Fe 23%"}, {"frequency_cm-1": 269, "symmetry": "Bg", "relative_intensity": null, "raman_active": true, "kinetic_energy": "O 83%, W 17%"}, {"frequency_cm-1": 271, "symmetry": "Au (∥ b)", "relative_intensity": 15, "raman_active": false, "kinetic_energy": "O 45%, Fe 30%, Sn 19%"}, {"frequency_cm-1": 276, "symmetry": "Ag", "relative_intensity": null, "raman_active": true, "kinetic_energy": "O 82%"}, {"frequency_cm-1": 293, "symmetry": "Ag", "relative_intensity": null, "raman_active": true, "kinetic_energy": "O 86%"}, {"frequency_cm-1": 304, "symmetry": "Au (∥ b)", "relative_intensity": 50, "raman_active": false, "kinetic_energy": "O 70%, Sn 16%"}, {"frequency_cm-1": 305, "symmetry": "Bu (⊥ b)", "relative_intensity": 15, "raman_active": false, "kinetic_energy": "O 41%, Fe 21%, Sn 19%"}, {"frequency_cm-1": 309, "symmetry": "Bg", "relative_intensity": null, "raman_active": true, "kinetic_energy": "O 58%, Fe 30%"}, {"frequency_cm-1": 316, "symmetry": "Bu (⊥ b)", "relative_intensity": 13, "raman_active": false, "kinetic_energy": "O 40%, W 26%, Sn 22%"}, {"frequency_cm-1": 366, "symmetry": "Bg", "relative_intensity": null, "raman_active": true, "kinetic_energy": "O 89%"}, {"frequency_cm-1": 370, "symmetry": "Au (∥ b)", "relative_intensity": 31, "raman_active": false, "kinetic_energy": "O 89%"}, {"frequency_cm-1": 387, "symmetry": "Bu (⊥ b)", "relative_intensity": 40, "raman_active": false, "kinetic_energy": "O 87%"}, {"frequency_cm-1": 388, "symmetry": "Ag", "relative_intensity": null, "raman_active": true, "kinetic_energy": "O 98%"}, {"frequency_cm-1": 402, "symmetry": "Bg", "relative_intensity": null, "raman_active": true, "kinetic_energy": "O 97%"}, {"frequency_cm-1": 420, "symmetry": "Au (∥ b)", "relative_intensity": 0, "raman_active": false, "kinetic_energy": "O 100%"}, {"frequency_cm-1": 426, "symmetry": "Bu (⊥ b)", "relative_intensity": 16, "raman_active": false, "kinetic_energy": "O 92%"}, {"frequency_cm-1": 430, "symmetry": "Bg", "relative_intensity": null, "raman_active": true, "kinetic_energy": "O 96%"}, {"frequency_cm-1": 444, "symmetry": "Ag", "relative_intensity": null, "raman_active": true, "kinetic_energy": "O 99%"}, {"frequency_cm-1": 458, "symmetry": "Au (∥ b)", "relative_intensity": 17, "raman_active": false, "kinetic_energy": "O 95%"}, {"frequency_cm-1": 461, "symmetry": "Bu (⊥ b)", "relative_intensity": 26, "raman_active": false, "kinetic_energy": "O 94%"}, {"frequency_cm-1": 483, "symmetry": "Ag", "relative_intensity": null, "raman_active": true, "kinetic_energy": "O 99%"}, {"frequency_cm-1": 485, "symmetry": "Ag", "relative_intensity": null, "raman_active": true, "kinetic_energy": "O 99%"}, {"frequency_cm-1": 487, "symmetry": "Bg", "relative_intensity": null, "raman_active": true, "kinetic_energy": "O 98%"}, {"frequency_cm-1": 502, "symmetry": "Au (∥ b)", "relative_intensity": 2, "raman_active": false, "kinetic_energy": "O 95%"}, {"frequency_cm-1": 562, "symmetry": "Ag", "relative_intensity": null, "raman_active": true, "kinetic_energy": "O 99%", "motion": "stretches W–O"}, {"frequency_cm-1": 572, "symmetry": "Bu (⊥ b)", "relative_intensity": 100, "raman_active": false, "kinetic_energy": "O 96%", "motion": "stretches W–O"}, {"frequency_cm-1": 578, "symmetry": "Bg", "relative_intensity": null, "raman_active": true, "kinetic_energy": "O 98%", "motion": "stretches W–O"}, {"frequency_cm-1": 602, "symmetry": "Bg", "relative_intensity": null, "raman_active": true, "kinetic_energy": "O 98%", "motion": "stretches W–O"}, {"frequency_cm-1": 607, "symmetry": "Ag", "relative_intensity": null, "raman_active": true, "kinetic_energy": "O 99%", "motion": "stretches W–O"}, {"frequency_cm-1": 631, "symmetry": "Au (∥ b)", "relative_intensity": 47, "raman_active": false, "kinetic_energy": "O 98%", "motion": "stretches W–O"}, {"frequency_cm-1": 647, "symmetry": "Bu (⊥ b)", "relative_intensity": 40, "raman_active": false, "kinetic_energy": "O 97%", "motion": "stretches W–O"}, {"frequency_cm-1": 665, "symmetry": "Au (∥ b)", "relative_intensity": 0, "raman_active": false, "kinetic_energy": "O 98%", "motion": "stretches W–O"}, {"frequency_cm-1": 674, "symmetry": "Bu (⊥ b)", "relative_intensity": 31, "raman_active": false, "kinetic_energy": "O 98%", "motion": "stretches W–O"}, {"frequency_cm-1": 788, "symmetry": "Bg", "relative_intensity": null, "raman_active": true, "kinetic_energy": "O 92%", "motion": "stretches W–O"}, {"frequency_cm-1": 832, "symmetry": "Au (∥ b)", "relative_intensity": 0, "raman_active": false, "kinetic_energy": "O 98%", "motion": "stretches W–O"}, {"frequency_cm-1": 836, "symmetry": "Ag", "relative_intensity": null, "raman_active": true, "kinetic_energy": "O 100%", "motion": "stretches W–O"}]}, "structure": {"cell": {"a": 5.09, "b": 8.788, "c": 9.071, "beta": 91.11}, "sites": [["Fe", "4e", 0, 0.3461, 0.25], ["Sn", "4a", 0, 0, 0], ["W", "4e", 0, 0.6638, 0.25], ["O", "8f", 0.1512, 0.1718, 0.6342], ["O", "8f", 0.1669, 0.4813, 0.6249], ["O", "8f", 0.19, 0.1614, 0.1294]], "relaxed_in": "r²SCAN+U (U = 2.5 eV on Fe and 3 eV on W)", "starting_structure": "a calculated one from the Alexandria database"}, "ground_state": {"method": "r²SCAN+U", "program": "dft", "energy_above_hull_meV_per_atom": 100, "magnetic_order": "antiferromagnetic"}, "notes_on_the_results": {"notes": ["The Born charges, as means over directions and each element's atoms, are 1.90 for Fe, 5.26 for Sn, 7.90 for W and −2.51 for O. A line's dipole needn't follow from the mean Born charges, since their principal values run from 1.32 to 3.01 for Fe and from −4.47 to −1.25 for O.", "The remaining notes are on the crystal's structure and ground state.", "The crystal's relaxation began in space group P-31c with 18 atoms in the primitive cell, and didn't keep that symmetry."]}, "run_times": {"this_property": ["r²SCAN+U finite-difference Γ-point phonons with their ground state (36 atoms, 45 k-points, spin-polarised): 34 min on 16 vCPUs (Intel Xeon).", "r²SCAN+U single point with Berry-phase polarisation, 28 runs (36 atoms, 96 k-points, spin-polarised): 53 s to 4.5 min each on 16 vCPUs, summing to 68 min.", "HSE06 single point (36 atoms, 12 k-points, spin-polarised): 11 min on 16 vCPUs (Intel Xeon).", "HSE06 DFPT permittivity and Born charges with their ground state (36 atoms, 12 k-points, further k-points of its own for the field's response, spin-polarised): 12 min on 32 vCPUs (Intel Xeon).", "Together these used 37 vCPU-hours."]}}